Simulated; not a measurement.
{"material": "amorphous Hf₆₃Zr₂₀Al₁₇ oxide", "family": "amorphous high-κ oxides", "design": {"base": "Hf", "second": "Al", "second_percent": 17, "third": "Zr", "third_percent": 20, "fourth": null, "fourth_percent": 0, "nitrogen": 0}, "nominal_atomic_percent": {"Al": 5.83, "Hf": 21.61, "O": 65.69, "Zr": 6.86}, "method": "One cell of this glass, which learned potentials quenched from the melt and DFT then relaxed. One cell's values scatter about the glass's. Springs kept the hot anions from pairing. So fast a quench leaves more disorder than a real glass has, and the composition may really crystallise or unmix. VASP then calculated the cells in r²SCAN+rVV10 at one k-point, without spin. A cell counts as relaxed if no force is over 0.15 eV/Å. A learned potential proposes how the ions follow a strain or a field, and directions in which it slides are pinned. That can leave one cell's modulus a fifth too high. The moduli are Voigt's averages, an upper bound. Neighbours are counted within 1.32 times the cation's usual distance to its three nearest anions, and their means are over the cations. The mean bond length averages each kind of bond's median. The formation energy is from the elements' crystals and molecules, whose runs had their own cutoff and k-meshes, with no correction. The electrons' responses are plain r²SCAN's. The spectrum is of independent electrons on a finer mesh, with the empty bands raised by HSE06's shift. Tauc's line is fitted where α is 30,000 to 200,000 per cm, and no gap is given where it ends well below the cells' lowest transitions. The index is at 633 nm, from ε∞ in a finite field, with that spectrum's dispersion.", "check_against_measurements": {"summary": "Against measurements on dense films and bulk glasses of oxides and oxynitrides, this method's mean error, and its root-mean-square error in a change, were: density 1% low and 5% (45 cases); Young's modulus 18% low and 21% (29 cases); index 1% high and 3% (34 cases); dielectric constant κ 3% low and 37% (76 cases); Tauc gap 13% low and 23% (31 cases, and 1 with no value). Over amorphous materials of all sorts, they were 1% high and 2% for 50 bond lengths, and 1% high and 13% for 53 coordination numbers. No formation energy or thermal conductivity was compared.", "properties": {"density": {"bar": "met", "least_change_taken_as_resolved": "12%"}, "Young's modulus": {"bar": "missed, with an error in a change of 21% (23% among films), against a bar of 11% and 64% for predicting no change", "least_change_taken_as_resolved": "26%"}, "refractive index": {"bar": "missed, with an error in a change of 4.1% among films, against a bar of 3.5% and 19% for predicting no change", "least_change_taken_as_resolved": "7%"}, "dielectric constant κ": {"bar": "missed, with an error in a change of 37% (45% among films), against a bar of 15% and 90% for predicting no change", "least_change_taken_as_resolved": "57%"}, "Tauc gap": {"bar": "missed, with an error in a change of 23%, against a bar of 9% and 39% for predicting no change", "least_change_taken_as_resolved": "26%"}, "mean bond length": {"bar": "missed, with an error in a change of 2.7% among films, against a bar of 2% and 22% for predicting no change", "least_change_taken_as_resolved": "4%"}, "mean coordination number": {"bar": "missed, with an error in a change of 13% (15% among films), against a bar of 10% and 69% for predicting no change", "least_change_taken_as_resolved": "17%"}}}, "atoms_in_the_cell": {"Al": 6, "Hf": 22, "O": 67, "Zr": 7}, "density_g_per_cm3": 7.852, "youngs_modulus_gpa": 148.268, "mean_coordination": 6.143, "mean_bond_length_angstrom": 2.078, "formation_energy_ev_per_atom": -3.621, "static_dielectric_constant": 18.708, "refractive_index": 2.067, "tauc_gap_ev": 5.307, "bulk_modulus_gpa": 114.533, "shear_modulus_gpa": 57.726, "electronic_dielectric_constant": 4.149, "hse06_gap_between_levels_at_gamma_ev": 5.214, "failures": [], "structure_from_the_learned_potential": {"cubic_cell_side_angstrom": 10.754, "positions_angstrom": {"Al": [[4.929, 3.465, 1.389], [3.773, 1.206, 10.561], [3.983, 3.7, 4.328], [10.336, 1.595, 6.834], [8.302, 3.978, 5.993], [7.786, 4.561, 0.134]], "Hf": [[5.276, 4.639, 6.945], [8.103, 3.289, 2.881], [2.796, 4.36, 9.296], [0.363, 9.283, 5.831], [8.718, 6.839, 6.739], [1.418, 9.228, 0.416], [8.339, 8.894, 3.91], [10.511, 6.141, 4.025], [8.358, 9.929, 8.197], [5.81, 8.082, 6.898], [6.413, 2.532, 9.102], [8.883, 7.88, 0.768], [2.54, 8.932, 3.385], [1.237, 0.72, 9.147], [3.203, 6.064, 1.63], [1.626, 3.989, 6.129], [3.029, 1.139, 5.7], [6.109, 7.213, 9.797], [5.083, 0.985, 3.097], [5.296, 8.64, 1.801], [6.978, 0.958, 5.826], [0.617, 7.264, 8.778]], "O": [[2.86, 8.174, 1.383], [9.923, 5.942, 8.278], [9.726, 3.341, 6.82], [3.944, 8.648, 6.362], [3.15, 5.344, 7.225], [8.814, 0.624, 6.736], [5.955, 10.619, 1.553], [5.418, 6.341, 8.171], [9.746, 7.844, 5.142], [10.452, 1.855, 8.701], [5.284, 1.124, 9.766], [7.491, 7.904, 8.238], [6.821, 8.692, 0.343], [1.454, 7.676, 4.459], [3.559, 3.086, 6.148], [1.313, 5.641, 2.269], [4.718, 3.768, 8.728], [4.122, 1.871, 1.374], [0.658, 2.097, 2.365], [0.723, 5.738, 5.825], [8.903, 9.473, 10.108], [1.291, 3.87, 8.045], [1.298, 9.238, 9.121], [1.072, 2.076, 5.784], [6.182, 2.6, 2.647], [1.027, 9.681, 2.353], [2.509, 2.187, 9.75], [5.029, 6.485, 5.688], [7.808, 6.3, 10.683], [7.243, 5.067, 2.75], [10.022, 10.248, 4.287], [9.111, 3.966, 1.088], [6.26, 3.702, 0.236], [0.389, 0.235, 0.246], [4.953, 6.871, 0.674], [3.502, 4.416, 0.479], [6.519, 2.627, 7.084], [2.192, 6.358, 9.573], [6.626, 10.085, 7.081], [8.621, 1.431, 1.795], [1.704, 7.957, 7.11], [10.057, 4.256, 3.386], [8.814, 9.63, 1.916], [8.915, 5.488, 5.191], [7.773, 0.868, 9.389], [3.443, 2.096, 3.802], [4.47, 4.685, 2.694], [7.207, 10.576, 4.161], [2.985, 10.378, 10.377], [2.056, 10.223, 4.924], [8.148, 3.77, 9.341], [6.658, 7.886, 2.988], [4.042, 7.181, 3.275], [9.843, 8.559, 7.493], [5.016, 0.821, 5.233], [5.584, 4.22, 4.917], [2.762, 4.952, 4.61], [7.327, 5.148, 6.959], [0.664, 4.208, 10.418], [3.006, 0.407, 7.663], [9.402, 7.275, 2.646], [4.245, 9.867, 3.118], [0.019, 7.699, 0.015], [7.307, 7.868, 5.538], [0.481, 0.024, 7.192], [4.967, 8.715, 8.895], [8.016, 2.655, 4.815]], "Zr": [[5.826, 5.992, 3.779], [0.349, 3.911, 1.643], [7.668, 0.049, 0.5], [2.874, 6.729, 5.778], [10.371, 0.454, 2.401], [3.21, 9.274, 8.182], [10.12, 3.891, 8.882]]}}, "structure_relaxed_by_dft": {"cubic_cell_side_angstrom": 10.704, "positions_angstrom": {"Al": [[4.89, 3.412, 1.423], [3.845, 1.167, 10.533], [3.983, 3.682, 4.326], [10.284, 1.609, 6.846], [8.139, 3.895, 6.02], [7.676, 4.622, 0.366]], "Hf": [[5.235, 4.636, 6.909], [8.11, 3.186, 2.829], [2.77, 4.343, 9.271], [0.348, 9.236, 5.805], [8.688, 6.747, 6.705], [1.451, 9.161, 0.422], [8.295, 8.841, 3.872], [10.427, 6.112, 3.98], [8.352, 9.883, 8.116], [5.796, 8.037, 6.819], [6.459, 2.599, 9.077], [8.801, 7.908, 0.749], [2.531, 8.909, 3.407], [1.272, 0.71, 9.113], [3.2, 6.032, 1.61], [1.584, 3.993, 6.125], [3.006, 1.151, 5.698], [6.084, 7.181, 9.723], [5.064, 0.945, 3.122], [5.225, 8.582, 1.789], [6.972, 0.95, 5.774], [0.607, 7.238, 8.745]], "O": [[2.935, 8.182, 1.406], [9.885, 5.9, 8.26], [9.613, 3.334, 6.858], [3.921, 8.607, 6.289], [3.103, 5.336, 7.211], [8.822, 0.58, 6.636], [5.838, 10.527, 1.571], [5.314, 6.343, 8.11], [9.696, 7.783, 5.122], [10.43, 1.862, 8.703], [5.489, 1.101, 9.964], [7.462, 7.844, 8.157], [6.725, 8.694, 0.287], [1.44, 7.643, 4.448], [3.557, 3.106, 6.137], [1.298, 5.671, 2.284], [4.715, 3.715, 8.677], [4.058, 1.832, 1.419], [0.581, 2.055, 2.387], [0.635, 5.701, 5.791], [8.805, 9.483, 10.045], [1.258, 3.872, 8.038], [1.311, 9.199, 9.081], [1.054, 2.074, 5.801], [6.149, 2.562, 2.664], [1.029, 9.621, 2.344], [2.594, 2.158, 9.694], [5.013, 6.438, 5.618], [7.772, 6.326, 10.639], [7.204, 4.971, 2.41], [9.958, 10.162, 4.228], [9.16, 3.9, 1.004], [6.185, 3.677, 0.247], [0.406, 0.204, 0.248], [4.924, 6.808, 0.637], [3.466, 4.359, 0.516], [6.637, 2.715, 7.012], [2.209, 6.375, 9.6], [6.62, 10.025, 7.01], [8.503, 1.435, 1.713], [1.692, 7.905, 7.074], [9.993, 4.235, 3.341], [8.661, 9.627, 1.883], [8.74, 5.42, 5.099], [7.794, 0.922, 9.205], [3.416, 2.079, 3.818], [4.457, 4.65, 2.703], [7.131, 10.546, 4.105], [3.014, 10.321, 10.318], [2.028, 10.192, 4.922], [8.049, 3.869, 9.391], [6.658, 7.794, 2.905], [4.069, 7.107, 3.257], [9.825, 8.489, 7.473], [4.999, 0.862, 5.272], [5.623, 4.191, 4.876], [2.739, 4.926, 4.598], [7.268, 5.188, 6.974], [0.746, 4.202, 10.38], [3.034, 0.407, 7.642], [9.353, 7.29, 2.628], [4.28, 9.759, 3.241], [10.693, 7.71, 0.006], [7.273, 7.824, 5.458], [0.49, 0.022, 7.199], [4.977, 8.709, 8.82], [8.023, 2.601, 4.759]], "Zr": [[5.883, 5.944, 3.705], [0.406, 3.89, 1.647], [7.456, 0.1, 0.378], [2.873, 6.693, 5.732], [10.273, 0.404, 2.31], [3.207, 9.209, 8.128], [10.022, 3.871, 8.942]]}}, "run_times": ["melt and quench on the learned potential PET-MAD-S 1.6 (with VASP's single points, to correct its pressure), 6 runs (102 atoms): 7,606 to 7,983 s each on 4 vCPUs (AMD EPYC).", "r²SCAN+rVV10 relaxation in VASP, 6 runs (102 atoms): 493 to 1,120 s each on 16 vCPUs (AMD EPYC).", "r²SCAN response to a field in VASP, 4 runs (102 atoms): 883 to 2,262 s each on 16 vCPUs (AMD EPYC, Intel Xeon).", "r²SCAN+rVV10 force constants in VASP, 4 runs (102 atoms): 471 to 853 s each on 16 vCPUs (AMD EPYC, Intel Xeon).", "r²SCAN+rVV10 elastic constants in VASP, 6 runs (102 atoms): 780 to 1,190 s each on 16 vCPUs (AMD EPYC, Intel Xeon).", "HSE06 levels in VASP, 4 runs (102 atoms): 171 to 237 s each on 16 vCPUs (AMD EPYC, Intel Xeon).", "r²SCAN optical spectrum in VASP, 4 runs (102 atoms): 863 to 1,766 s each on 16 vCPUs (AMD EPYC)."]}